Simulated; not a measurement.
{"formula": "Sr2CrPuO6", "space_group": "P-1", "property": "magnetic ground state among collinear orders", "method": {"name": "r²SCAN+U (U = 1 eV on Cr and 1 eV on Pu)", "program": "dft", "known_error": "On oxides and halides with a U in our tests, it told rightly whether a magnet has a net moment or is an antiferromagnet in 158 of 184, missed measured ordered moments by 0.3 μB on average, and gave an order to 10 of 11 that really have none."}, "notes": ["The moments are spins alone, and a site's is that within a sphere whose radius is about 0.4 of its atom's shortest bond.", "A label such as O1 counts that element's sites, in the structure's order.", "The values with spin–orbit coupling rest on a further run, with no atom moved and the spins started along c. All the others leave it out. A small change in an actinide's spin doesn't show that the coupling matters little.", "The moments on plutonium are the spins alone, without the orbital moment, which opposes the spin and is usually as large or larger. The real moments on plutonium, and their order, may be quite different, or they may vanish.", "In our tests on oxides, the gap in r²SCAN with a U missed measured ones by 0.5 eV on average, and was about as often too wide as too narrow."], "caution": "Some of these results are doubtful; see the notes after them.", "structure": {"cell": {"a": 5.678, "b": 5.693, "c": 5.74, "alpha": 119.19, "beta": 119.58, "gamma": 90.12}, "sites": [["Sr", "2i", 0.2475, 0.7583, 0.5023], ["Cr", "1a", 0, 0, 0], ["Pu", "1e", 0.5, 0.5, 0], ["O", "2i", 0.2116, 0.3118, 0.0391], ["O", "2i", 0.2171, 0.2162, 0.4812], ["O", "2i", 0.294, 0.8094, 0.0014]], "relaxed_in": "r²SCAN+U (U = 1 eV on Cr and 1 eV on Pu)", "starting_structure": "a calculated one from the Alexandria database"}, "values": {"magnetic_order": "antiferromagnetic", "kind_of_order_is_decided_in_this_method": true, "net_moment_μB_per_formula_unit": 0.0, "site_moments_μB": {"Cr": [2.39, -2.39], "Pu": [2.83, -2.83], "O1": [0.06, -0.06], "O3": [0.06, -0.06]}, "with_spin_orbit": {"sizes_of_spin_moments_μB": {"Cr": 2.4, "Pu": 2.63}}, "without_it_on_the_same_k_points": {"sizes_of_spin_moments_μB": {"Cr": 2.39, "Pu": 2.83}}, "list_of_orders": [{"order": "the ground state's order (spins opposed in none of the Cr–Pu pairs at 4.03 Å, half at 4.07 Å, 2/3 of the Cr–Cr pairs at 5.72 Å, half at 5.75 Å and all at 5.79 Å)", "energy_meV_per_magnetic_atom": -4.9}, {"order": "spins opposed in all of the Cr–Pu pairs at 4.03 Å, half at 4.07 Å, 2/3 of the Cr–Cr pairs at 5.72 Å, half at 5.75 Å and all at 5.79 Å", "energy_meV_per_magnetic_atom": -0.6}, {"order": "spins opposed in none of the Cr–Pu pairs at 4.03 Å, all at 4.07 Å, 2/3 of the Cr–Cr pairs at 5.72 Å, all at 5.75 Å and none at 5.79 Å", "energy_meV_per_magnetic_atom": -0.4}, {"order": "parallel spins", "energy_meV_per_magnetic_atom": 0}, {"order": "Cr opposed to Pu (spins opposed in all of the Cr–Pu pairs at 4.03 Å, all at 4.07 Å, none of the Cr–Cr pairs at 5.72 Å, none at 5.75 Å and none at 5.79 Å)", "energy_meV_per_magnetic_atom": 1.5}]}, "ground_state": {"method": "r²SCAN+U", "program": "dft", "energy_above_hull_meV_per_atom": 28}, "notes_on_the_results": {"notes": ["By their coarse meshes of k-points, the list's energies can be several meV off.", "The crystal's relaxation began in space group C2/m with 10 atoms in the primitive cell, and didn't keep that symmetry.", "Spins are parallel out to 4.02 Å, and opposed in all of the Cr–Pu pairs at 4.13 Å and in none of the Cr–Cr pairs at 5.68 Å. The spins form alternating (001) layers, 4.1 Å apart. The pairs that O bridges at over 140° are Cr–O–Pu at 4.02 Å (156 to 157°), all parallel; and Cr–O–Pu at 4.13 Å (169°), all opposed.", "This is the lowest state found from ten collinear starts. The list's distances and energies, per Cr or Pu atom, are from rougher runs with fewer k-points, on the structure relaxed from parallel spins. With the two compared states relaxed and with the full k-points, this state lies 15.1 meV per Cr or Pu atom below parallel spins. The list leaves out further states, from +1.9 up.", "This order ends lower than in the list, after a relaxation that strains the crystal by up to 1.4% and shifts atoms by up to 0.18 Å.", "The electrons with a U may settle in several states, and this is the lowest that a search found in this cell. The orbitals with a U have less symmetry than the starting structure, and the atoms were free to follow. An order of f orbitals can distort a crystal far more here than it really does. A run that starts from free atoms' orbitals, with high parallel spins, ends instead in another insulating state. That lies 5 meV per atom above the lowest state that a search of the orbitals finds, with both on a starting guess that a learned potential had relaxed and DFT hadn't."]}}